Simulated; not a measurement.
{"formula": "BaSrMgP2", "space_group": "Cmc2_1", "property": "phonon spectrum", "method": {"name": "harmonic phonons by finite displacements in r²SCAN+rVV10", "program": "The DFT code for the forces and phonopy 4.13 for the interpolation, with our own scripts for the force constants and sums", "known_error": "In our tests of r²SCAN on insulators without moments, the highest optical frequency at Γ, without any longitudinal shift, was typically 1.3% from the measured one (91 crystals) and the entropy at 298 K 1.2% (62), with nine in ten within about 6 and 4%, but one soft polar mode was 30% too low."}, "notes": ["The force constants are from frozen waves at 6 distinct wavevectors, on a superlattice that is at least 8 Å across.", "The LO–TO splitting is from Born charges and ε∞ found by perturbation theory with r²SCAN.", "The optical frequencies at Γ are without the shift of the longitudinal modes.", "On a superlattice under 10 Å across the displacements may be off by 5% or more, since it has few of the long waves on which they rest.", "The sums over the modes are given whether or not the crystal survives to each temperature, and leave out anharmonicity and thermal expansion.", "An instability between the calculated wavevectors could be missed, as could a weak one to a uniform strain.", "The Debye temperature is that of a Debye spectrum with the same mean frequency, and can lie far from the usual one, which rests on the sound waves.", "The dispersion's lines are in the reciprocal axes of the conventional cell, and run from Γ up to the wave that doubles the primitive cell. A point with * is interpolated, which is least sure for the lowest branches, and can make a real mode imaginary. At ζ = 0 the longitudinal modes have their shift for that direction. On a superlattice under 10 Å across, a low mode with * can be off by half or more, as one was in our test of HfVGe.", "Wavevectors q are in the reciprocal axes of the conventional cell. After ≡ comes the shortest equivalent one.", "The remaining notes are on the crystal's structure and ground state.", "The gap in r²SCAN+rVV10 is typically 20 to 30% too narrow, by our tests."], "structure": {"cell": {"a": 4.42, "b": 17.107, "c": 7.478}, "sites": [["Ba", "4a", 0, 0.203, 0], ["Sr", "4a", 0, 0.0341, 0.3181], ["Mg", "4a", 0, 0.4084, 0.1675], ["P", "4a", 0, 0.1631, 0.5862], ["P", "4a", 0, 0.445, 0.5211]], "relaxed_in": "r²SCAN+rVV10", "starting_structure": "a calculated one from the Open Quantum Materials Database"}, "values": {"has_imaginary_modes": false, "highest_frequency_cm-1": 357, "optical_frequencies_at_gamma_cm-1": [66, 74, 76, 85, 91, 99, 113, 123, 137, 150, 162, 163, 172, 179, 202, 202, 203, 209, 230, 242, 244, 252, 261, 281, 301, 312, 312], "highest_longitudinal_frequency_at_gamma_cm-1": 357, "frequencies_at_zone_boundary_cm-1": {"q = (1, 0, 1/2) ≡ (0, 1, 1/2)": [40, 40, 59, 59, 78, 78, 90, 90, 107, 107, 131, 131, 167, 167, 168, 168, 179, 179, 206, 206, 216, 216, 239, 239, 278, 278, 308, 308, 312, 312], "q = (0, 0, 1/2)": [43, 43, 55, 55, 66, 66, 91, 91, 107, 107, 128, 128, 162, 162, 167, 167, 178, 178, 206, 206, 217, 217, 252, 252, 278, 278, 300, 300, 312, 312], "q = (1, 0, 0) ≡ (0, 1, 0)": [46, 53, 53, 55, 68, 76, 84, 95, 96, 109, 113, 135, 166, 166, 167, 170, 195, 202, 204, 208, 208, 231, 232, 249, 251, 259, 309, 312, 313, 322], "q = (1/2, 1/2, 1/2)": [50, 50, 82, 82, 90, 90, 106, 106, 110, 110, 121, 121, 180, 180, 188, 188, 196, 196, 226, 226, 235, 235, 249, 249, 252, 252, 293, 293, 303, 303], "q = (1/2, 1/2, 0)": [65, 68, 80, 82, 89, 91, 100, 100, 103, 114, 131, 134, 171, 174, 175, 191, 203, 213, 219, 222, 230, 232, 237, 239, 254, 257, 286, 300, 302, 309]}, "dispersion_cm-1": {"(ζ, 0, 0)": {"ζ = 0": [0, 0, 0, 66, 76, 76, 85, 91, 99, 113, 123, 137, 150, 162, 163, 179, 182, 202, 202, 203, 230, 237, 242, 244, 251, 261, 281, 301, 312, 357], "ζ = 1/2*": [65, 68, 80, 81, 89, 90, 100, 101, 102, 114, 131, 134, 171, 174, 175, 191, 203, 213, 219, 222, 230, 233, 235, 239, 255, 257, 286, 298, 306, 307], "ζ = 1": [46, 53, 53, 55, 68, 76, 84, 95, 96, 109, 113, 135, 166, 166, 167, 170, 195, 202, 204, 208, 208, 231, 232, 249, 251, 259, 309, 312, 313, 322]}, "(0, ζ, 0)": {"ζ = 0": [0, 0, 0, 66, 74, 76, 85, 91, 99, 113, 126, 138, 162, 163, 172, 174, 179, 202, 203, 209, 211, 230, 244, 246, 253, 261, 301, 312, 312, 324], "ζ = 1/2*": [26, 30, 45, 66, 69, 70, 84, 92, 104, 113, 117, 136, 163, 165, 170, 171, 187, 202, 203, 208, 211, 230, 240, 247, 252, 260, 305, 312, 313, 323], "ζ = 1": [46, 53, 53, 55, 68, 76, 84, 95, 96, 109, 113, 135, 166, 166, 167, 170, 195, 202, 204, 208, 208, 231, 232, 249, 251, 259, 309, 312, 313, 322]}, "(0, 0, ζ)": {"ζ = 0": [0, 0, 0, 66, 74, 77, 85, 92, 99, 113, 123, 137, 150, 163, 172, 175, 179, 202, 202, 203, 209, 241, 242, 251, 261, 281, 288, 311, 312, 312], "ζ = 1/4*": [28, 33, 38, 64, 72, 73, 78, 89, 106, 112, 122, 137, 154, 164, 170, 171, 177, 193, 204, 207, 208, 230, 246, 252, 271, 285, 287, 308, 312, 312], "ζ = 1/2": [43, 43, 55, 55, 66, 66, 91, 91, 107, 107, 128, 128, 162, 162, 167, 167, 178, 178, 206, 206, 217, 217, 252, 252, 278, 278, 300, 300, 312, 312]}}, "density_of_states": {"bin_width_cm-1": 20, "percent_of_modes": [0, 1, 5, 8, 10, 10, 6, 1, 9, 8, 8, 9, 9, 3, 5, 6, 2, 0]}, "mean_frequency_cm-1": 175, "mean_frequency_by_element_cm-1": {"Ba": 82, "Sr": 121, "Mg": 237, "P": 218}, "debye_temperature_of_the_mean_frequency_K": 336, "widest_gap_cm-1": 12, "branch_groups": [{"branches": 12, "range_cm-1": [0, 138], "kinetic_energy_percent": {"Ba": 48, "Sr": 41}}, {"branches": 18, "range_cm-1": [150, 357], "kinetic_energy_percent": {"P": 62, "Mg": 31}}], "zero_point_energy_meV_per_atom": 32.6, "vibrational_free_energy_meV_per_atom": {"50 K": 32, "100 K": 28, "200 K": 9, "298 K": -21, "600 K": -154, "1000 K": -390}, "vibrational_entropy_J_per_K_mol_atoms": {"50 K": 3.8, "100 K": 11.5, "200 K": 24.4, "298 K": 33.4, "600 K": 50.2, "1000 K": 62.8}, "isochoric_heat_capacity_J_per_K_mol_atoms": {"50 K": 7.1, "100 K": 15.2, "200 K": 21.5, "298 K": 23.3, "600 K": 24.5, "1000 K": 24.8}, "isochoric_specific_heat_at_298_K_J_per_g_K": 0.374, "mean_on_site_force_constant_N_per_m": {"Ba": 65, "Sr": 88, "Mg": 87, "P": 92}, "rms_displacement_along_one_axis_at_298_K_Å": {"Ba": 0.109, "Sr": 0.097, "Mg": 0.101, "P": 0.096}, "rms_displacement_along_one_axis_at_0_K_Å": {"Ba": 0.041, "Sr": 0.043, "Mg": 0.058, "P": 0.053}, "rms_displacement_by_axis_at_298_K_Å": {"Ba": {"a": 0.101, "b": 0.1, "c": 0.124}, "Sr": {"a": 0.093, "b": 0.109, "c": 0.089}, "Mg": {"a": 0.09, "b": 0.099, "c": 0.112}, "P": {"a": 0.087, "b": 0.096, "c": 0.104}}}, "ground_state": {"method": "r²SCAN+rVV10", "program": "dft", "energy_above_hull_meV_per_atom": 0, "magnetic_order": "none"}, "notes_on_the_results": {"notes": ["The zone's boundary is listed only where a wave doubles the cell. The softest mode there has 67% of its kinetic energy on Ba, 16% on Sr and 12% on P. Ba moves furthest."]}, "run_times": {"this_property": ["r²SCAN+rVV10 single point, 81 runs: from 12 s (10 atoms, 128 k-points) to 34 s (20 atoms, 64 k-points) on 16 vCPUs, summing to 29 min.", "r²SCAN DFPT permittivity and Born charges with their ground state (10 atoms, 120 k-points, further k-points of its own for the field's response): 39 s on 16 vCPUs (AMD EPYC).", "phonopy, phonon spectrum and thermal properties from given force constants (10 atoms): 3 s on 4 vCPUs (AMD EPYC).", "phonopy, phonon density of states from given force constants (10 atoms): 2 s on 4 vCPUs (AMD EPYC).", "phonopy, phonon dispersion from given force constants (10 atoms): 2 s on 4 vCPUs (AMD EPYC).", "Together these used 7.9 vCPU-hours."]}}